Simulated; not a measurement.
{"fragment": "Co(CO)2(NO)", "formula": "CoC2NO3", "face": "CoSi(100)", "about": "Part of a network of reactions for the thermal atomic layer deposition of CoSi on itself. The slab was cut from the crystal at rev-vdW-DF2's lattice (a = 4.419 Å), and is 7.5 Å thick, with its lowest 50% of atoms held and Co and Si outermost. In rev-vdW-DF2 it had the lowest surface energy, by only 1 to 3%, of 29 endings of 6 low-index faces that aren't polar, each in its smallest cell, at chemical potentials midway between those of the film's equilibria with its two neighbouring solids. In rev-vdW-DF2's tests of this slab with Cl, CO and an adatom, a finer k-mesh than the energies' moved an energy of adsorption by up to 0.008 eV (0.5%), a wider cell (where the site was the same) by 0.005 eV (0.3%), and more held layers by 0.01 eV (0.7%), where the percentages are of those energies' mean size. The clean slab has no moment in rev-vdW-DF2, but r²SCAN+rVV10 has a magnetic state that is 20 meV an atom lower, which isn't used.", "method": "Plane-wave PAW DFT. rev-vdW-DF2 made the structures and vibrations, from starts that learned potentials proposed, and r²SCAN+rVV10, optB88-vdW and RPBE are single points on those structures. optB88-vdW is close kin to rev-vdW-DF2, so their agreement shows little, and RPBE has no dispersion, so it binds large fragments too weakly. A star marks what is adsorbed. Each fragment is alone in its cell on a clean face, where a film that grows is crowded and rough. Energies are electronic, with no zero-point energy unless they say so. The slab is Co48Si48, with its lowest 48 atoms held, in a cell of 1.17 nm² by 25 Å, with a dipole correction. Its k-mesh is 2×2 shifted for structures and 3×3 for energies, which are extrapolated from a Gaussian smearing of 0.2 eV. Each energy had a search for lower electronic states. rev-vdW-DF2's also tested for a magnet, and the other methods have spin only where it found one. Free molecules and solids were relaxed in rev-vdW-DF2 too, in cells and meshes of their own, and each method has one cutoff for them and the slab. Atoms count as bonded within 1.22 times the sum of their covalent radii plus 0.1 Å, and hollows of different stacking aren't told apart. Wavenumbers are with the slab held still, so by the reduced mass the stretch of a bond to one of its atoms is too low, by up to about half where that atom is much the lighter.", "search": "The learned potential PET-MAD relaxed 112 starts, which were made by docking it at random sites. It then tried 96 changes to the lowest. Another learned potential relaxed 144 more starts. DFT relaxed 4 of the proposed structures.", "known_errors": ["Against 9 binding energies of H, O and small molecules on Ru, Rh and Ir, derived from measurements, the mean absolute error was 0.33 eV (29% of the mean size) in rev-vdW-DF2, 0.49 (43%) in r²SCAN+rVV10, 0.33 (29%) in optB88-vdW and 0.29 (25%) in RPBE. In rev-vdW-DF2, all of them were too strong. RPBE's error is mostly that of NH₃ and two alkanes, which it binds too weakly or not at all. In rev-vdW-DF2, 7 differences between them of over 0.2 eV (0.61 on average) were 25% off, and 100% had the right sign. So rev-vdW-DF2 missed our pass mark (0.2 eV and 25%, with differences under 50% off and 85% right in sign). Trends between faces are barely tested. No measured case had a halogen, a precursor or a large ligand, or was on Mo or a compound.", "In all 26 whole reactions that were checked against tabulated enthalpies (of metal halides, carbonyls and RuO₄), all four methods put the way from the gaseous precursor to the film too far uphill, by a mean 1.6 to 1.9 eV a molecule (47% to 57% of the mean size). Their spread doesn't show this error, and how it's shared among the steps is unknown.", "A random 75 early fragments were searched again, about three times as hard and from another seed. In rev-vdW-DF2 that found a state over 0.1 eV lower (3% of a mean formation energy) in 6 of them, by at most 0.8 eV. The larger ones among them had had about 50 to 65 starts on PET-MAD, where later ones have 112."], "first_starts_that_became_something_else_on_PET-MAD": {"Co(CO)(NO)* + CO*": 54, "Co(NO)* + 2 CO*": 6, "CoN(CO)2* + O*": 2, "CoON(CO)2*": 1}, "formation_energy_eV": {"reaction": "Co(solid) + 2 CH4(g) + 3 H2O(g) + NH3(g) → Co(CO)2(NO)* + 8.5 H2(g)", "rev-vdW-DF2": 3.97, "r²SCAN+rVV10": 4.89, "optB88-vdW": 3.73, "RPBE": 5.08, "range": "1.35 eV, 31% of their mean size (1.16 eV without RPBE)", "signs": "agree"}, "in_rev-vdW-DF2": {"bonded": "Co to 3 Co and 2 Si; C to 1 Co; N to 1 Co", "bonds_to_the_slab_Å": {"Co1–Si(s)": [2.33, 2.39], "Co1–Co(s)": [2.56, 2.62, 2.73], "C2–Co(s)": [1.92], "N6–Co(s)": [1.81]}, "own_bonds_Å": {"Co1–C2": 1.91, "C2–O3": 1.18, "Co1–C4": 1.76, "C4–O5": 1.15, "Co1–N6": 1.86, "N6–O7": 1.19}, "bader_charge_e": -0.56, "bader_charges_e": {"Co1": 0.37, "C2": 0.75, "O3": -1.07, "C4": 0.93, "O5": -1.1, "N6": -0.05, "O7": -0.38}, "work_function_eV": {"clean": 4.79, "with_it": 5.46}, "d_band_centre_of_the_bonded_atoms_when_clean_eV": -1.15, "largest_move_of_a_slab_atom_Å": 0.26, "wavenumbers_cm-1": "47 57 68 74 116 143 170 217 244 277 352 379 395 409 451 489 509 569 1588 1835 2002", "poses_and_their_eV_above_it_on_the_structures_mesh": [["Co to 3 Co and 2 Si; C to 1 Co; N to 1 Co", 0.0], ["Co to 3 Co and 2 Si; C to 1 Co; N to 1 Co and 1 Si; O to 1 Co", 0.38]], "structure_Å": "Co1 0.00 0.00 1.35; C2 0.30 1.79 1.94; O3 0.29 2.40 2.95; C4 0.90 -0.84 2.61; O5 1.50 -1.40 3.43; N6 -1.72 -0.49 1.88; O7 -2.24 -0.63 2.95; Co(s) 0.29 -1.53 -0.89; Si(s) -0.77 0.68 -0.80; Si(s) 1.92 -0.02 0.04; Co(s) 0.76 2.11 0.10; Co(s) -2.17 -0.87 0.18"}, "doubts": ["Some of these results are doubtful; see the notes after them."], "notes_on_the_results": {"doubts": ["In DFT 1 of its 4 starts didn't stay whole, and the lowest of those became Co(CO)(NO)* + CO*, so this minimum may be a high and short-lived one, whose energy is no guide to how strongly the face binds it."]}, "run_times": ["a search for a fragment's poses with the learned potential PET-MAD (103 atoms): 1,561 s on 16 vCPUs (AMD EPYC).", "relaxations with a learned potential, and not DFT (103 atoms): 21 s on one shared H100.", "rev-vdW-DF2 relaxation of a slab, 5 runs (96 to 103 atoms): 26 to 508 s each on 16 vCPUs (AMD EPYC).", "rev-vdW-DF2 single point on a slab, with a search for lower electronic states, 3 runs (96 to 103 atoms): 18 to 765 s each on 16 vCPUs (AMD EPYC).", "r²SCAN+rVV10 single point on a slab, with a search for lower electronic states, 2 runs (96 to 103 atoms): 173 to 254 s each on 16 vCPUs (AMD EPYC).", "optB88-vdW single point on a slab, with a search for lower electronic states, 2 runs (96 to 103 atoms): 42 to 84 s each on 16 vCPUs (AMD EPYC).", "RPBE single point on a slab, with a search for lower electronic states, 2 runs (96 to 103 atoms): 36 to 66 s each on 16 vCPUs (AMD EPYC).", "rev-vdW-DF2 force constants of an adsorbate by finite differences in the DFT code, 2 runs (103 atoms): 293 to 554 s each on 16 vCPUs (AMD EPYC)."]}